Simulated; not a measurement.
{"formula": "Si2O3(OH)2", "space_group": "C2", "property": "spin–orbit splittings at the band edges", "method": {"name": "r²SCAN with spin–orbit coupling", "program": "dft", "known_error": "In our tests on 11 semiconductors with no atom heavier than tellurium, r²SCAN's split-off energies were typically 5% under the measured ones (in Carrier and Wei, arXiv:cond-mat/0403409), while its gaps are usually too narrow, and its spin splittings have had only one test against measurement (Sakano et al., arXiv:1205.3005)."}, "notes": ["The bands, and so the gap, were made self-consistent with spin–orbit coupling, with no atom moved.", "Coordinates of k are in the reciprocal axes of the conventional cell.", "The remaining notes are on the crystal's structure and ground state.", "The gap in r²SCAN+rVV10 is typically 20 to 30% too narrow, by our tests."], "structure": {"cell": {"a": 15.924, "b": 4.911, "c": 6.016, "beta": 111.9}, "sites": [["H", "4c", 0.1573, 0, 0.4476], ["H", "4c", 0.2264, 0.2832, 0.314], ["Si", "4c", 0.0939, 0.3174, 0.9904], ["Si", "4c", 0.0941, 0.7924, 0.6921], ["O", "2a", 0, 0.4297, 0], ["O", "2b", 0, 0.6754, 0.5], ["O", "4c", 0.0694, 0.0593, 0.8115], ["O", "4c", 0.1398, 0.5582, 0.8899], ["O", "4c", 0.1616, 0.2291, 0.2561], ["O", "4c", 0.1677, 0.8584, 0.5727]], "relaxed_in": "r²SCAN+rVV10", "starting_structure": "a calculated one from the Alexandria database"}, "values": {"r²SCAN_gap_without_the_coupling_eV": 6.37, "r²SCAN_gap_with_the_coupling_eV": 6.37, "valence_top_at": "near k = (1, 0.44, 0)", "conduction_bottom_at": "Γ", "valence_spin_splitting_meV": 0, "conduction_spin_splitting_meV": 0, "conduction_spin_splitting_coefficient_α_eV_Å": "under 0.05"}, "ground_state": {"method": "r²SCAN+rVV10", "program": "dft", "energy_above_hull_meV_per_atom": 33, "magnetic_order": "none"}, "notes_on_the_results": {"notes": ["Without the coupling, neither edge is a threefold level that lies clear of the other bands, so no split-off energy is given.", "Spins at the valence edge: the band's two branches lie within 1 meV of each other. The edge is a valley away from the k-points at which time reversal makes them meet, so it has no linear coefficient.", "Spins at the conduction edge: the band's two branches lie within 1 meV of each other. Near Γ they have no splitting that is linear in k, or one with a coefficient under 0.05 eV Å."]}, "run_times": {"this_property": ["r²SCAN single point (18 atoms, 48 k-points): 12 s on 4 vCPUs (Intel Xeon).", "r²SCAN single point (18 atoms, 200 k-points): 9 s on 16 vCPUs (Intel Xeon).", "r²SCAN single point with band energies (18 atoms, 48 k-points, bands at 105 k-points): 13 s on 16 vCPUs (Intel Xeon).", "r²SCAN single point with band energies (18 atoms, 48 k-points, bands at 28 k-points): 21 s on 4 vCPUs (Intel Xeon).", "r²SCAN+SOC single point with band energies (18 atoms, 48 k-points, with a search for the band edges over many further k-points): 47 s on 16 vCPUs (Intel Xeon).", "Together these used 21 vCPU-minutes."]}}